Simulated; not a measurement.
{"material": "Hf0.5Zr0.5O2 with Ca on 3.12% of the cation sites and compensating vacancies on 1.56% of the O sites, as a (111) film at -1% biaxial strain", "series": ["Hf0.5Zr0.5O2 with 1 X on cation sites and 1 anion vacancy, in a cell of 32 formula units, as a (111) film at -1% strain: the element X changes", "Hf0.5Zr0.5O2 with 1 Ca on cation sites and 1 anion vacancy, in a cell of 32 formula units, as a (111) film: the strain changes", "Fluorite oxides with 1 Ca on cation sites and 1 anion vacancy, in a cell of 32 formula units, as a (111) film at -1% strain: the host changes"], "method": "Plane-wave PAW DFT in our DFT code, with static nuclei, in a neutral periodic cell of 32 formula units, Zr16Hf15CaO63. Structures were searched with the learned potential PET-MAD, which also proposed the steps, and relaxed on r²SCAN+rVV10's forces at the k-point (¼, ¼, ¼). Values in r²SCAN, PBEsol and LDA are each relaxed again in that functional, on its own lattice, and HSE06's are single points on the r²SCAN+rVV10 structures. Energies, gaps and charges are taken on four k-points that include Γ, after a search for lower electronic states, which also tries spin in the main method, and in the others if the gap is narrow. A gap is between the last filled and the first empty level there, a defect's included. The smooth cutoff is centred at 570 eV, or 510 eV in HSE06. The film is a bulk cell with no surfaces, whose plane is held at this strain from the same composition's stress-free polar phase (positive is tensile). It can stretch and shear out of that plane. The polar phase's long axis is a, its polar and spacer layers alternate along b, and its polar axis is c. Space groups are those of the pure oxides. Each phase was tested for a plateau by relaxing its atoms further, towards 0.001 eV/Å, and then its cell if they moved, and any fall of over 0.5 meV per formula unit was kept. The cations are in one fixed quasi-random arrangement. Coordinations are Hoppe's effective ones, with their weighted bond lengths. PET-MAD tried each compensating vacancy or guest anion on each site in turn, separately in each stress-free phase. The search for the tetragonal phase leans against forms in which Hf and Zr lose their eighth bond, and of two searches for a sevenfold phase, one that keeps it whole is preferred to one that half collapses. Each rival phase is clamped to the same plane, in the lowest of the orientations that fit it best. The polar phase has the film's named orientation, and is listed again in its own lowest one, which is the fair match for its rivals. Lattices are in the first one's axes. The orientations that are tried follow the pure phase's shape and symmetry, so with dopants or vacancies an untried one can lie lower. The other methods keep the main one's orientations, which needn't be their lowest, as the functionals differ in how far they favour a denser one. A phase that wasn't found may last in an orientation that fits less well. Two cells' levels are lined up by the mean electrostatic potential at their O atoms. There is no vibrational, surface or interface energy.", "known_errors": ["The checks against measurements give mean differences, for r²SCAN+rVV10 unless another method is named. Our marks were set beforehand. A value's is in brackets, and changes between compositions or stresses have to be within 50% of their size, with 80% going the right way.", "The polar phase's lattice constants, against measured ones of HfO2 with Ce, Y or Zr and of ZrO2: 0.6% off on 16 values (mark 1%). This met our marks.", "The HSE06 gap, against a film of Hf0.5Zr0.5O2: 6% too high on 1 value (mark 10%). This met our marks.", "The tetragonal phase's energy over the monoclinic's at 0 K, against the heats of that change in hot HfO2 and ZrO2: 28% too high on 2 values (mark 30%); the change is 98% off. This missed our marks.", "Whether the dopants with which one lab found a high remanent polarisation (Y, La, Sr, Ba, Nd, Sm and Er) favour polar over monoclinic HfO2, at 6.25%, more than those with a low one (Al, Ga, In, Mg, Co and Ni): 42 of 42 pairs go the right way. This met our marks. The order within either group wasn't tested.", "Which way HfO2's phases move with more Y, Sr, Ba, Mg or Ce, against experiment: 5 of 6 go the right way. This met our marks. The wrong one is Mg's.", "Other dopants weren't checked, nor the effects of vacancies or strain.", "VASP's r²SCAN+rVV10 differs by 6% on 23 energies (of 36 meV per formula unit on average).", "In undoped crystals, on 33 energies (of 47 meV per formula unit on average), the differences from the RPA are 6% for r²SCAN+rVV10, 33% for r²SCAN, 13% for PBEsol, 35% for LDA and 50% for HSE06.", "A doped cell's stress-free phases are searched twice, the second time harder. So a lower form may remain.", "Another quasi-random arrangement of the dopants changed 84 energies between phases by 24% on average, and 28 meV per formula unit at most."], "doubts": ["Some of these results are doubtful; see the notes after them."], "energy_over_the_polar_phase_meV_per_formula_unit": {"monoclinic (P2₁/c)": {"r²SCAN+rVV10": 35.0, "r²SCAN": 17.6, "PBEsol": 25.6, "HSE06": 6.3, "methods_agree_on_the_sign": "yes among these, but there is no value in LDA"}, "antipolar orthorhombic (Pbca)": {"r²SCAN+rVV10": -18.0, "r²SCAN": -14.8, "PBEsol": -14.9, "LDA": -16.5, "HSE06": -12.8, "methods_agree_on_the_sign": "yes"}, "tetragonal (P4₂/nmc)": {"r²SCAN+rVV10": 29.0, "r²SCAN": 30.9, "PBEsol": 26.1, "LDA": 17.7, "HSE06": 27.6, "methods_agree_on_the_sign": "yes"}, "best-oriented polar": {"r²SCAN+rVV10": 0.0, "r²SCAN": 0.0, "PBEsol": 0.0, "LDA": 0.0, "HSE06": 0.0, "methods_agree_on_the_sign": "too close to tell"}}, "lowest_of_these": {"r²SCAN+rVV10": "antipolar", "r²SCAN": "antipolar", "PBEsol": "antipolar", "LDA": "antipolar", "HSE06": "antipolar"}, "changes": {"from": "Hf0.5Zr0.5O2 with Ca on 3.12% of the cation sites and compensating vacancies on 1.56% of the O sites, as a (111) film at 0% biaxial strain", "the monoclinic (P2₁/c) phase's energy over that of the polar phase in the film's named orientation, in meV per formula unit": {"r²SCAN+rVV10": -14.1, "r²SCAN": -12.9, "PBEsol": -14.4, "HSE06": -12.7, "methods_agree_on_the_sign": "yes among these, but there is no value in LDA", "note": "In the other case a cell that this rests on has partly collapsed towards another phase or variant. Its record lists a further doubt on this."}, "the antipolar orthorhombic (Pbca) phase's energy over that of the polar phase in the film's named orientation, in meV per formula unit": {"r²SCAN+rVV10": -4.3, "r²SCAN": -4.2, "PBEsol": -3.8, "LDA": -3.9, "HSE06": -4.1, "methods_agree_on_the_sign": "yes"}, "the tetragonal (P4₂/nmc) phase's energy over that of the polar phase in the film's named orientation, in meV per formula unit": {"r²SCAN+rVV10": -7.6, "r²SCAN": -9.3, "PBEsol": -8.7, "LDA": -4.4, "HSE06": -11.0, "methods_agree_on_the_sign": "yes"}, "the best-oriented polar phase's energy over that of the polar phase in the film's named orientation, in meV per formula unit": {"r²SCAN+rVV10": 0.0, "r²SCAN": 0.0, "PBEsol": 0.0, "LDA": 0.0, "HSE06": 0.0, "methods_agree_on_the_sign": "too close to tell"}, "the polar phase's gap, in eV": {"r²SCAN+rVV10": 0.03, "r²SCAN": 0.03, "PBEsol": 0.02, "LDA": 0.02, "HSE06": 0.03, "methods_agree_on_the_sign": "too close to tell"}, "the polar phase's last filled and first empty levels, in eV": {"HSE06": [0.0, 0.03]}}, "phases": {"polar orthorhombic (Pca2₁)": {"search": "PET-MAD relaxed 17 starts, of which 17 kept this phase, and r²SCAN+rVV10 refined 1.", "r²SCAN+rVV10": {"a_b_c_A": [5.229, 5.031, 5.068], "angles_deg": [89.2, 89.3, 89.3], "volume_per_cation_site_A3": 33.32, "by_element": {"Ca": {"coordination": 5.9, "bond_A": 2.289, "bader_charge_e": 1.58}, "Hf": {"coordination": 6.7, "bond_A": 2.122, "bader_charge_e": 2.73}, "Zr": {"coordination": 6.7, "bond_A": 2.137, "bader_charge_e": 2.69}, "O": {"coordination": 3.4, "bond_A": 2.131, "bader_charge_e": -1.36}}, "mean_anion_shifts_from_fluorite_A": {"tetragonal_along_a": 0.34, "polar_along_c": 0.28, "antipolar_along_c": 0.276}, "mean_stress_in_the_plane_GPa": -3.7, "rms_shift_from_the_pure_phase_A": 0.09}, "r²SCAN": {"a_b_c_A": [5.244, 5.042, 5.083], "angles_deg": [89.2, 89.3, 89.3]}, "PBEsol": {"a_b_c_A": [5.221, 5.026, 5.061], "angles_deg": [89.2, 89.3, 89.3]}, "LDA": {"a_b_c_A": [5.175, 4.989, 5.019], "angles_deg": [89.2, 89.3, 89.3]}, "gap_eV": {"r²SCAN+rVV10": 3.99, "r²SCAN": 4.06, "PBEsol": 3.58, "LDA": 3.55, "HSE06": 5.14}, "lowest_sites_found": [{"what": "anion vacancy", "bonded_sites": ["Ca", "Hf", "Zr"], "nearest_dopant_A": 2.0}]}, "monoclinic (P2₁/c)": {"search": "PET-MAD relaxed 18 starts, of which 18 kept this phase, and r²SCAN+rVV10 refined 2.", "r²SCAN+rVV10": {"a_b_c_A": [5.064, 5.163, 5.366], "angles_deg": [84.6, 87.8, 89.7], "volume_per_cation_site_A3": 34.89, "by_element": {"Ca": {"coordination": 5.8, "bond_A": 2.28, "bader_charge_e": 1.58}, "Hf": {"coordination": 6.3, "bond_A": 2.11, "bader_charge_e": 2.72}, "Zr": {"coordination": 6.3, "bond_A": 2.129, "bader_charge_e": 2.69}, "O": {"coordination": 3.2, "bond_A": 2.125, "bader_charge_e": -1.36}}, "mean_stress_in_the_plane_GPa": 0.2}, "r²SCAN": {"a_b_c_A": [5.076, 5.18, 5.395], "angles_deg": [84.4, 87.7, 89.6]}, "PBEsol": {"a_b_c_A": [5.059, 5.163, 5.369], "angles_deg": [84.5, 87.7, 89.6]}, "gap_eV": {"r²SCAN+rVV10": 4.26, "r²SCAN": 4.31, "PBEsol": 3.85, "HSE06": 5.4}, "last_filled_and_first_empty_levels'_shifts_from_the_polar_phase_eV": {"HSE06": [-0.05, 0.21]}, "lowest_sites_found": [{"what": "anion vacancy", "bonded_sites": ["Ca", "Hf", "Zr"], "nearest_dopant_A": 2.1}]}, "antipolar orthorhombic (Pbca)": {"search": "PET-MAD relaxed 21 starts, of which 21 kept this phase, and r²SCAN+rVV10 refined 2.", "r²SCAN+rVV10": {"a_b_c_A": [5.231, 5.009, 5.071], "angles_deg": [89.4, 89.2, 89.5], "volume_per_cation_site_A3": 33.21, "by_element": {"Ca": {"coordination": 5.9, "bond_A": 2.294, "bader_charge_e": 1.58}, "Hf": {"coordination": 6.7, "bond_A": 2.123, "bader_charge_e": 2.72}, "Zr": {"coordination": 6.7, "bond_A": 2.143, "bader_charge_e": 2.69}, "O": {"coordination": 3.4, "bond_A": 2.134, "bader_charge_e": -1.36}}, "mean_stress_in_the_plane_GPa": -2.8}, "r²SCAN": {"a_b_c_A": [5.243, 5.022, 5.085], "angles_deg": [89.4, 89.3, 89.5]}, "PBEsol": {"a_b_c_A": [5.224, 5.003, 5.064], "angles_deg": [89.4, 89.2, 89.5]}, "LDA": {"a_b_c_A": [5.182, 4.964, 5.022], "angles_deg": [89.4, 89.2, 89.5]}, "gap_eV": {"r²SCAN+rVV10": 4.29, "r²SCAN": 4.36, "PBEsol": 3.82, "LDA": 3.78, "HSE06": 5.44}, "last_filled_and_first_empty_levels'_shifts_from_the_polar_phase_eV": {"HSE06": [-0.13, 0.18]}, "lowest_sites_found": [{"what": "anion vacancy", "bonded_sites": ["Ca", "Hf", "Hf"], "nearest_dopant_A": 2.0}]}, "tetragonal (P4₂/nmc)": {"search": "PET-MAD relaxed 19 starts, of which 17 kept this phase, and r²SCAN+rVV10 refined 2.", "r²SCAN+rVV10": {"a_b_c_A": [5.161, 5.1, 5.09], "angles_deg": [88.2, 89.8, 89.3], "volume_per_cation_site_A3": 33.47, "by_element": {"Ca": {"coordination": 6.5, "bond_A": 2.324, "bader_charge_e": 1.59}, "Hf": {"coordination": 6.6, "bond_A": 2.126, "bader_charge_e": 2.73}, "Zr": {"coordination": 6.7, "bond_A": 2.15, "bader_charge_e": 2.69}, "O": {"coordination": 3.4, "bond_A": 2.143, "bader_charge_e": -1.36}}, "mean_stress_in_the_plane_GPa": -0.6, "rms_shift_from_the_pure_phase_A": 0.27, "share_of_Hf_and_Zr_with_eight_bonds_of_those_that_vacancies_allow": 0.41}, "r²SCAN": {"a_b_c_A": [5.181, 5.111, 5.102], "angles_deg": [88.2, 89.8, 89.2]}, "PBEsol": {"a_b_c_A": [5.144, 5.097, 5.087], "angles_deg": [88.1, 89.9, 89.3]}, "LDA": {"a_b_c_A": [5.09, 5.059, 5.047], "angles_deg": [88.1, 90.0, 89.5]}, "gap_eV": {"r²SCAN+rVV10": 4.45, "r²SCAN": 4.46, "PBEsol": 3.92, "LDA": 3.93, "HSE06": 5.6}, "last_filled_and_first_empty_levels'_shifts_from_the_polar_phase_eV": {"HSE06": [-0.03, 0.43]}, "lowest_sites_found": [{"what": "anion vacancy", "bonded_sites": ["Ca", "Hf", "Hf", "Zr"], "nearest_dopant_A": 2.1}]}, "best-oriented polar": {"search": "PET-MAD relaxed 21 starts, of which 21 kept this phase, and r²SCAN+rVV10 refined 2.", "r²SCAN+rVV10": {"a_b_c_A": [5.229, 5.031, 5.068], "angles_deg": [89.2, 89.3, 89.3], "volume_per_cation_site_A3": 33.32, "by_element": {"Ca": {"coordination": 5.9, "bond_A": 2.289, "bader_charge_e": 1.58}, "Hf": {"coordination": 6.7, "bond_A": 2.122, "bader_charge_e": 2.73}, "Zr": {"coordination": 6.7, "bond_A": 2.137, "bader_charge_e": 2.69}, "O": {"coordination": 3.4, "bond_A": 2.131, "bader_charge_e": -1.36}}, "mean_stress_in_the_plane_GPa": -3.7}, "r²SCAN": {"a_b_c_A": [5.244, 5.042, 5.083], "angles_deg": [89.2, 89.3, 89.3]}, "PBEsol": {"a_b_c_A": [5.221, 5.026, 5.061], "angles_deg": [89.2, 89.3, 89.3]}, "LDA": {"a_b_c_A": [5.175, 4.989, 5.019], "angles_deg": [89.2, 89.3, 89.3]}, "gap_eV": {"r²SCAN+rVV10": 3.99, "r²SCAN": 4.06, "PBEsol": 3.58, "LDA": 3.55, "HSE06": 5.14}, "last_filled_and_first_empty_levels'_shifts_from_the_polar_phase_eV": {"HSE06": [0.0, 0.0]}}, "non-polar orthorhombic (Pbcn)": {"not_found": "It wasn't found without stress, so it wasn't tried as a film."}}, "r²SCAN+rVV10_structure_of_the_polar_phase": {"cell_A": [[10.457, 0.072, 0.069], [0.056, 10.061, 0.069], [0.056, 0.072, 10.135]], "fractional_positions": {"Ca": "0.0117 0.0073 0.0074", "Hf": "0.0175 0.0093 0.4984; 0.9852 0.2403 0.7495; 0.0178 0.5048 0.4974; 0.9855 0.7422 0.2536; 0.2669 0.2403 0.4999; 0.2701 0.7427 0.5001; 0.4829 0.2420 0.2492; 0.4839 0.2405 0.7485; 0.5111 0.5043 0.0017; 0.5163 0.5071 0.5021; 0.4824 0.7413 0.2510; 0.7371 0.0133 0.7473; 0.7673 0.2416 0.9989; 0.7683 0.2407 0.4996; 0.7482 0.7372 0.0111", "Zr": "0.9860 0.2417 0.2476; 0.0133 0.5129 0.0017; 0.9893 0.7348 0.7315; 0.2340 0.0104 0.2516; 0.2324 0.0111 0.7516; 0.2634 0.2396 0.9979; 0.2353 0.5106 0.2490; 0.2354 0.5071 0.7516; 0.2668 0.7444 0.9990; 0.5175 0.0098 0.9992; 0.5173 0.0102 0.4987; 0.4848 0.7425 0.7490; 0.7381 0.0139 0.2455; 0.7349 0.5062 0.2543; 0.7352 0.5073 0.7541; 0.7641 0.7427 0.5018", "O": "0.1355 0.1503 0.1296; 0.1187 0.1482 0.3779; 0.1310 0.1451 0.6225; 0.1249 0.1589 0.8698; 0.0652 0.4169 0.1824; 0.1844 0.4101 0.4308; 0.0667 0.4119 0.6799; 0.1846 0.4177 0.9361; 0.1302 0.6516 0.1247; 0.1188 0.6463 0.3761; 0.1351 0.6435 0.6206; 0.1111 0.6496 0.8727; 0.0719 0.9105 0.2067; 0.1887 0.9148 0.4423; 0.0620 0.9133 0.6856; 0.1834 0.9042 0.9233; 0.3857 0.1060 0.1247; 0.3691 0.1080 0.3755; 0.3840 0.1073 0.6249; 0.3699 0.1038 0.8743; 0.3175 0.3413 0.1813; 0.4349 0.3408 0.4321; 0.3163 0.3393 0.6800; 0.4338 0.3401 0.9274; 0.3834 0.6058 0.1268; 0.3683 0.6064 0.3760; 0.3844 0.6056 0.6254; 0.3652 0.6066 0.8759; 0.3212 0.8418 0.1795; 0.4363 0.8415 0.4287; 0.3172 0.8396 0.6793; 0.4401 0.8404 0.9311; 0.6307 0.1476 0.1231; 0.6199 0.1477 0.3731; 0.6330 0.1477 0.6234; 0.6174 0.1459 0.8738; 0.5657 0.4100 0.1823; 0.6835 0.4104 0.4338; 0.5673 0.4119 0.6846; 0.6839 0.4146 0.9347; 0.6272 0.6417 0.1309; 0.6154 0.6464 0.3793; 0.6346 0.6436 0.6293; 0.6119 0.6435 0.8807; 0.5768 0.9040 0.1753; 0.6866 0.9113 0.4264; 0.5701 0.9119 0.6800; 0.6997 0.9114 0.9273; 0.8755 0.1182 0.1294; 0.8700 0.1047 0.3762; 0.8840 0.1062 0.6232; 0.8628 0.1146 0.8690; 0.8180 0.3466 0.1756; 0.9325 0.3418 0.4288; 0.8154 0.3406 0.6775; 0.9294 0.3527 0.9219; 0.8779 0.6099 0.1263; 0.8671 0.6076 0.3763; 0.8841 0.6006 0.6246; 0.8666 0.6413 0.8783; 0.8318 0.8506 0.1589; 0.9359 0.8375 0.4363; 0.8196 0.8416 0.6826"}}, "notes_on_the_results": {"doubts": ["The cell that is listed as the monoclinic phase is strongly distorted, and lies 41% of the way to the tetragonal phase.", "In LDA, the monoclinic phase relaxed to a structure nearer to the tetragonal phase. It ended 0.11 Å rms from the pure tetragonal phase, with 0 atoms over 0.7 Å from its sites, and 7% of the way to the antipolar phase.", "The cell that is listed as tetragonal is so only on average. It has distorted with the cell's own period, and only 41% of the Hf and Zr that could have eight bonds keep them. An undistorted tetragonal phase would lie higher."]}, "run_times": ["one phase's search with PET-MAD, and its r²SCAN+rVV10 relaxations in our DFT code, 5 runs (95 atoms): 426 to 1,090 s each on 4 vCPUs (AMD EPYC).", "one phase's search with PET-MAD, and its r²SCAN+rVV10 relaxations in our DFT code, 5 runs (95 atoms): 590 to 1,316 s each on 8 vCPUs (AMD EPYC).", "tighter r²SCAN+rVV10 relaxations of the phases in our DFT code, 6 runs (95 atoms): 55 to 495 s each on 8 vCPUs (AMD EPYC, Intel Xeon).", "one phase's r²SCAN+rVV10 relaxations in our DFT code as a clamped film, with starts and steps from PET-MAD, 5 runs (95 atoms): 163 to 414 s each on 8 vCPUs (AMD EPYC, Intel Xeon).", "r²SCAN+rVV10 single points in our DFT code, with a search for lower electronic states and Bader charges (95 atoms): 1,727 s on 8 vCPUs (Intel Xeon).", "the phases, bands and saddle relaxed again in r²SCAN, in our DFT code, with steps from PET-MAD (95 atoms): 2,457 s on 8 vCPUs (Intel Xeon).", "tighter r²SCAN relaxations of the phases in our DFT code (95 atoms): 340 s on 8 vCPUs (AMD EPYC 9755).", "r²SCAN single points in our DFT code, with a search for lower electronic states (95 atoms): 1,046 s on 8 vCPUs (AMD EPYC 9755).", "the phases, bands and saddle relaxed again in PBEsol, in our DFT code, with steps from PET-MAD (95 atoms): 1,993 s on 8 vCPUs (Intel Xeon).", "tighter PBEsol relaxations of the phases in our DFT code (95 atoms): 252 s on 8 vCPUs (AMD EPYC 9755).", "PBEsol single points in our DFT code, with a search for lower electronic states (95 atoms): 281 s on 8 vCPUs (AMD EPYC 9755).", "the phases, bands and saddle relaxed again in LDA, in our DFT code, with steps from PET-MAD (95 atoms): 1,867 s on 8 vCPUs (Intel Xeon).", "tighter LDA relaxations of the phases in our DFT code (95 atoms): 177 s on 8 vCPUs (AMD EPYC 9755).", "LDA single points in our DFT code, with a search for lower electronic states (95 atoms): 189 s on 8 vCPUs (AMD EPYC 9755).", "HSE06 single points in our DFT code, with a search for lower electronic states (95 atoms): 73 s on one H100."]}